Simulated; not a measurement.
{"guest": "Ta", "face": "Cu(110)", "about": "Ta in place of Cu, from the face inwards. That bears on whether it gathers at the face of a growing film of Cu, or is buried in it.", "method": "Plane-wave PAW DFT in VASP 6.6.1, with its usual datasets at 450 eV. rev-vdW-DF2 made the structures, from the proposals of the learned potential PET-MAD. RPBE, BEEF-vdW and r²SCAN+rVV10 are single points on those, with all lengths scaled to each one's own lattice. The face is an ideal one, in a small cell with no other defect, and energies are electronic unless they say otherwise. The slab is Cu54, 10.1 Å thick with its lowest 18 atoms held, in a cell of 0.55 nm² by 23.7 Å. Its k-mesh is 3×3 for structures and 7×7 for energies, which are extrapolated from a Gaussian smearing of 0.2 eV, and have a dipole correction. The slab's runs have no spin, and each state was tested for a magnet from one start in rev-vdW-DF2. Against rev-vdW-DF2's, lengths are +2.0% in RPBE, +1.6% in BEEF-vdW, -1.0% in r²SCAN+rVV10. The guest is counted from solid Ta, and the atom that it replaces from solid Cu.", "search": "One Cu atom was replaced in each of 4 of its planes. At each site, PET-MAD relaxed 32 starts up to 1.5 Å off the site, and DFT the lowest one or two that stayed within 2.4 Å of it and left the other atoms on theirs. Any structure in which whole planes of the film had slid was set aside, even if lower, since these values are for the unfaulted film. The guest may be lower between the atoms, on top of the face, or where a neighbour has filled the site, none of which is sought here, and nor is any barrier.", "known_errors": ["Our check against measurements, mostly quoted ones, had only lone atoms in pure metals, with no halogen and only two on a lattice site. It added the interstitials' zero-point energies. For the deepest H's energy against the enthalpy of solution in the bulk, in 14 cases (H), rev-vdW-DF2 was off by a mean 0.11 eV (24% of their mean size), and by 21% in the changes between them, which met our mark. The first figure is 42% in RPBE, 52% in BEEF-vdW and 23% in r²SCAN+rVV10. For the face's state against the deepest, beside the enthalpy of segregation, in 15 cases (C, S, Si and H), rev-vdW-DF2 was off by a mean 0.29 eV (23% of their mean size), and by 56% in the changes between them, which missed our mark. The first figure is 25% in RPBE, 25% in BEEF-vdW and 30% in r²SCAN+rVV10. Those on a lattice site were off by 0.70 eV (50%) and 0.75 eV (79%), against measurements that we had marked beforehand as weak.", "In random samples, the differences between a case's states and tops moved by a mean 0.01 eV (1% of their mean size) and at most 0.10 eV, in 174 cases, with two more k-points each way in rev-vdW-DF2. Lone atoms' formation energies then moved by a mean 0.01 eV (1% of their mean size) and at most 0.14 eV, in 171 cases. The Bader charges' grid wasn't tested.", "Our DFT code, a second code with its own datasets, differed on the energies between states and tops by a mean 0.02 eV (1% of their mean size) and at most 0.14 eV, in 122 cases, and in r²SCAN+rVV10 by a mean 0.02 eV (1% of their mean size) and at most 0.15 eV, in 122 cases. It didn't repeat the formation energies.", "On lattice sites, a larger slab moved those differences in rev-vdW-DF2 by a mean 0.11 eV (13% of their mean size) and at most 0.53 eV, in 18 cases, and the formation energies by a mean 0.09 eV (5% of their mean size) and at most 0.59 eV, in 20 cases.", "Between the atoms, a larger slab moved those differences in rev-vdW-DF2 by a mean 0.08 eV (4% of their mean size) and at most 0.37 eV, in 9 cases, and the formation energies by a mean 0.05 eV (4% of their mean size) and at most 0.20 eV, in 9 cases.", "With three times the starts, on the same potential, 1 of 119 states and 1 of 15 tops were new or over 0.05 eV lower."], "sites": [{"site_under_the_outermost_atoms_Å": 0.0, "the_guest_lies": "in the site", "formation_energy_eV": {"rev-vdW-DF2": 2.17, "RPBE": 2.24, "BEEF-vdW": 2.42, "r²SCAN+rVV10": 2.18, "range": "0.25 eV, 11% of their mean size", "signs": "agree"}, "energy_over_that_at_3.7_Å_eV": {"rev-vdW-DF2": 0.98, "RPBE": 1.06, "BEEF-vdW": 1.15, "r²SCAN+rVV10": 0.84, "range": "0.31 eV, 31% of their mean size", "signs": "agree"}, "in_rev-vdW-DF2": {"move_off_the_site_Å": 0.13, "height_over_the_clean_face's_outermost_atoms_Å": 0.13, "nearest_neighbours_Å": {"Cu": [2.56, 2.56, 2.56, 2.57, 2.57, 2.59, 2.59]}, "bader_charge_e": 0.82, "largest_move_of_a_film_atom_Å": 0.04, "it_and_its_neighbours_Å": "Ta 0.00 0.00 0.13; Cu 1.28 1.82 -1.14; Cu -1.29 -1.82 -1.14; Cu 0.00 0.00 -2.44; Cu 2.14 -0.61 -1.14; Cu -2.15 0.61 -1.14; Cu 0.86 -2.44 0.02; Cu -0.86 2.44 0.02"}}, {"site_under_the_outermost_atoms_Å": 1.2, "the_guest_lies": "in the site", "formation_energy_eV": {"rev-vdW-DF2": 1.1, "RPBE": 1.14, "BEEF-vdW": 1.28, "r²SCAN+rVV10": 1.2, "range": "0.18 eV, 15% of their mean size", "signs": "agree"}, "energy_over_that_at_3.7_Å_eV": {"rev-vdW-DF2": -0.08, "RPBE": -0.05, "BEEF-vdW": 0.01, "r²SCAN+rVV10": -0.14, "range": "0.15 eV, of values near zero", "signs": "too near zero to tell"}, "in_rev-vdW-DF2": {"move_off_the_site_Å": 0.12, "height_over_the_clean_face's_outermost_atoms_Å": -1.04, "nearest_neighbours_Å": {"Cu": [2.57, 2.57, 2.58, 2.58, 2.58, 2.58, 2.65, 2.65, 2.65, 2.65, 2.68]}, "bader_charge_e": 1.01, "largest_move_of_a_film_atom_Å": 0.16, "it_and_its_neighbours_Å": "Ta 0.00 0.00 -1.04; Cu 0.86 -2.42 -1.04; Cu -0.86 2.42 -1.04; Cu -1.36 -1.85 0.12; Cu 1.36 1.85 0.12; Cu -2.22 0.60 0.13; Cu 2.22 -0.60 0.14; Cu 2.15 -0.61 -2.46; Cu -2.15 0.61 -2.46; Cu -1.27 -1.83 -2.47; Cu 1.27 1.83 -2.48; Cu 0.00 0.00 -3.73"}}, {"site_under_the_outermost_atoms_Å": 2.5, "the_guest_lies": "in the site", "formation_energy_eV": {"rev-vdW-DF2": 1.0, "RPBE": 0.96, "BEEF-vdW": 1.08, "r²SCAN+rVV10": 1.11, "range": "0.15 eV, 14% of their mean size", "signs": "agree"}, "energy_over_that_at_3.7_Å_eV": {"rev-vdW-DF2": -0.19, "RPBE": -0.23, "BEEF-vdW": -0.2, "r²SCAN+rVV10": -0.23, "range": "0.04 eV, 19% of their mean size", "signs": "agree"}, "in_rev-vdW-DF2": {"move_off_the_site_Å": 0.1, "height_over_the_clean_face's_outermost_atoms_Å": -2.37, "nearest_neighbours_Å": {"Cu": [2.52, 2.58, 2.58, 2.6, 2.6, 2.6, 2.6, 2.63, 2.63, 2.63, 2.63, 2.66]}, "bader_charge_e": 1.05, "largest_move_of_a_film_atom_Å": 0.15, "it_and_its_neighbours_Å": "Ta 0.00 0.00 -2.37; Cu 0.00 0.00 0.15; Cu 0.87 -2.43 -2.46; Cu -0.87 2.43 -2.46; Cu -1.31 -1.85 -1.08; Cu 1.31 1.85 -1.08; Cu 2.18 -0.59 -1.07; Cu -2.18 0.59 -1.07; Cu -2.16 0.61 -3.74; Cu 2.16 -0.61 -3.74; Cu 1.30 1.83 -3.74; Cu -1.30 -1.83 -3.74; Cu 0.00 0.00 -5.03"}}, {"site_under_the_outermost_atoms_Å": 3.7, "the_guest_lies": "in the site", "formation_energy_eV": {"rev-vdW-DF2": 1.19, "RPBE": 1.19, "BEEF-vdW": 1.27, "r²SCAN+rVV10": 1.34, "range": "0.15 eV, 12% of their mean size", "signs": "agree"}, "in_rev-vdW-DF2": {"move_off_the_site_Å": 0.06, "height_over_the_clean_face's_outermost_atoms_Å": -3.68, "nearest_neighbours_Å": {"Cu": [2.58, 2.58, 2.61, 2.61, 2.62, 2.62, 2.62, 2.62, 2.62, 2.62, 2.63, 2.65]}, "bader_charge_e": 1.02, "largest_move_of_a_film_atom_Å": 0.15, "it_and_its_neighbours_Å": "Ta 0.00 0.00 -3.68; Cu 0.86 -2.43 -3.69; Cu -0.87 2.43 -3.69; Cu -1.30 -1.84 -5.01; Cu 1.29 1.84 -5.01; Cu -2.18 0.60 -2.37; Cu 2.18 -0.61 -2.37; Cu 2.17 -0.61 -5.01; Cu 1.31 1.85 -2.37; Cu -1.31 -1.85 -2.37; Cu -2.17 0.61 -5.01; Cu 0.00 0.00 -6.31; Cu 0.00 0.00 -1.03"}}], "run_times": ["rev-vdW-DF2 single points on a crystal at several volumes in VASP, 2 runs (1 atoms): 398 to 406 s each on 16 vCPUs (AMD EPYC).", "RPBE single points on a crystal at several volumes in VASP, 2 runs (1 atoms): 24 to 25 s each on 16 vCPUs (AMD EPYC).", "BEEF-vdW single points on a crystal at several volumes in VASP, 2 runs (1 atoms): 333 to 386 s each on 16 vCPUs (AMD EPYC).", "r²SCAN+rVV10 single points on a crystal at several volumes in VASP, 2 runs (1 atoms): 81 to 97 s each on 16 vCPUs (AMD EPYC).", "a search with the learned potential PET-MAD, 5 runs (54 atoms): 46 to 102 s each on 16 vCPUs (AMD EPYC).", "rev-vdW-DF2 relaxation of a slab in VASP, with the learned potential PET-MAD choosing the steps, 6 runs (54 atoms): 390 to 747 s each on 16 vCPUs (AMD EPYC).", "rev-vdW-DF2 single point on a slab in VASP, with Bader's charges by critic2, 5 runs (54 atoms): 1,038 to 1,496 s each on 16 vCPUs (AMD EPYC, Intel Xeon).", "RPBE, BEEF-vdW and r²SCAN+rVV10 single points on a slab in VASP, 5 runs (54 atoms): 4,785 to 9,423 s each on 16 vCPUs (AMD EPYC, Intel Xeon).", "rev-vdW-DF2 test for spin in VASP, 5 runs (54 atoms): 1,060 to 3,734 s each on 16 vCPUs (AMD EPYC, Intel Xeon)."]}